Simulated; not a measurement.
{"step": "Ru(tmm)(CO)3* + O* → Ru(tmm)(CO)2* + CO2*", "abbreviations": {"tmm": "trimethylenemethane, C4H6"}, "face": "Ru(10-15)", "about": "Part of a network of reactions for the thermal atomic layer deposition of Ru on itself. The slab was cut from the crystal at rev-vdW-DF2's lattice (a = 2.711, c = 4.276 Å), and is 7.2 Å thick, with its lowest 50% of atoms held. It has narrow (0001) terraces, between steps of both close-packed sorts. In rev-vdW-DF2's tests of this slab with Cl, CO and an adatom, a finer k-mesh than the energies' moved an energy of adsorption by up to 0.01 eV (0.6%), a wider cell (where the site was the same) by 0.01 eV (0.6%), and more held layers by 0.13 eV (7.0%), where the percentages are of those energies' mean size.", "method": "Plane-wave PAW DFT in our DFT code. rev-vdW-DF2 made the structures and vibrations, from starts that learned potentials proposed, and r²SCAN+rVV10, optB88-vdW and RPBE are single points on those structures. optB88-vdW is close kin to rev-vdW-DF2, so their agreement shows little, and RPBE has no dispersion, so it binds large fragments too weakly. A star marks what is adsorbed. Each fragment is alone in its cell on a clean face, where a film that grows is crowded and rough. Energies are electronic, with no zero-point energy unless they say so. The slab is Ru100, with its lowest 50 atoms held, in a cell of 1.69 nm² by 25 Å, with a dipole correction. Its k-mesh is 2×2 shifted for structures and 2×2 shifted for energies, which are extrapolated from a Gaussian smearing of 0.2 eV. Each energy had a search for lower electronic states. rev-vdW-DF2's also tested for a magnet, and the other methods have spin only where it found one. Wavenumbers are with the slab held still, so by the reduced mass the stretch of a bond to one of its atoms is too low, by up to about half where that atom is much the lighter. Reactants and products are each at their lowest found, and apart, from runs that aren't among those timed here. For a metal complex that any cycle doses, a whole silane, H2, O2, O3 and N2O, that is only among the forms in which it lands from the gas. Atoms count as bonded within 1.22 times the sum of their covalent radii plus 0.1 Å, and hollows of different stacking aren't told apart.", "search": "The learned potential PET-MAD began 36 scans and 80 guesses with the bonds half made, and refined the lowest, which it also tried at 24 other places. Another learned potential climbed from 32 copies of the lowest tops. DFT tried 2 of the lowest paths, and a lower one may exist. Moves between sites and conformers are taken to be faster than the step. One calculator jumped between all these structures, which is the likely cause of any warning on its trajectory's energy.", "known_errors": ["Against 15 barriers of small molecules on Ru, Rh, Ir and NiAl, derived from measurements (three are those of functionals that match molecular beams, one of them RPBE), the mean absolute error was 0.41 eV (46% of the mean size) in rev-vdW-DF2, 0.50 (55%) in r²SCAN+rVV10, 0.35 (39%) in optB88-vdW and 0.16 (18%) in RPBE. On average rev-vdW-DF2 put the 7 from the gas 0.56 eV (77%) too low, the 5 splittings on the surface 0.29 eV (31%) too low and the 3 recombinations 0.28 eV (22%) too high. In rev-vdW-DF2, 29 differences between them of over 0.2 eV (0.87 on average) were 58% off, and 86% had the right sign. So rev-vdW-DF2 missed our pass mark (0.2 eV and 25%, with differences under 50% off and 85% right in sign). RPBE met it. Trends between faces are barely tested. No measured case had a halogen, a precursor or a large ligand, or was on Mo or a silicide.", "In all 26 whole reactions that were checked against tabulated enthalpies (of metal halides, carbonyls and RuO₄), all four methods put the way from the gaseous precursor to the film too far uphill, by a mean 1.6 to 1.9 eV a molecule (47% to 57% of the mean size). Their spread doesn't show this error, and how it's shared among the steps is unknown.", "A random 162 steps were searched again on PET-MAD alone, about three times as hard and from another seed. In rev-vdW-DF2 its top was over 0.1 eV lower (about 14% of a typical barrier) in 24, and that much higher in 11. Only 10 of the lower ones were converged saddles that lead to the products, and those were at most 0.5 eV lower.", "As a test of the program alone, VASP made r²SCAN+rVV10 single points on the same structures for 1099 steps of smaller fragments without spin. Its barriers differed from our DFT code's by a mean 0.004 eV (0.6% of their mean size), and by at most 0.03."], "outcome": "On the lowest proposed path DFT couldn't converge this step's saddle, so the barrier is only an estimate, which may be too high or too low. The top is no stationary point: DFT relaxed it with its reacting coordinates held where PET-MAD's path was highest, and with springs on any other bond within the adsorbate that was about to part. Its distances from the slab were held too, as a first relaxation slid away from that point or was otherwise unsound. ", "reaction_energy_eV": {"rev-vdW-DF2": -0.02, "r²SCAN+rVV10": -0.14, "optB88-vdW": 0.05, "RPBE": 0.26, "range": "0.40 eV, 340% of their mean size (0.19 eV without RPBE)", "signs": "differ"}, "in_rev-vdW-DF2": {"apart": {"Ru(tmm)(CO)3*": "Ru to 5 Ru; C to 1 Ru (×4); C to 2 Ru; O to 1 Ru", "O*": "O to 2 Ru", "Ru(tmm)(CO)2*": "Ru to 5 Ru; C to 1 Ru (×6); O to 1 Ru (×2)", "CO2*": "O to 1 Ru; C to 1 Ru; O to 2 Ru"}, "at_the_top": {"bonds_to_the_slab_Å": {"Ru1–Ru(s)": [2.64, 2.67, 2.75, 2.86, 2.89], "C6–Ru(s)": [2.16], "C9–Ru(s)": [2.15], "C14–Ru(s)": [2.27], "C16–Ru(s)": [1.98, 2.17], "O17–Ru(s)": [2.28], "O18–Ru(s)": [1.86, 1.96]}, "own_bonds_Å": {"Ru1–C2": 2.18, "C2–C5": 1.45, "C5–C6": 1.46, "C5–C9": 1.46, "Ru1–C12": 1.99, "C12–O13": 1.16, "Ru1–C14": 1.96, "C14–O15": 1.19, "Ru1–C16": 2.2, "C16–O17": 1.26}, "bader_charge_e": -1.87, "bader_charges_e": {"Ru1": 0.53, "C2": -0.13, "C5": -0.05, "C6": -0.17, "C9": -0.17, "C12": 0.9, "O13": -1.11, "C14": 0.75, "O15": -1.09, "C16": 0.41, "O17": -1.08, "O18": -0.82}, "work_function_eV": {"clean": 4.87, "with_it": 4.89}, "d_band_centre_of_the_bonded_atoms_when_clean_eV": -1.41, "largest_move_of_a_slab_atom_Å": 0.13, "wavenumbers_cm-1": "111i 63 78 93 95 104 113 123 138 153 181 207 218 245 253 320 343 351 360 367 383 388 427 430 440 455 467 516 571 612 653 706 776 832 891 921 984 997 1006 1018 1280 1294 1333 1405 1419 1442 1717 1928 2968 2975 3008 3044 3047 3084"}}, "notes": ["Whatever has over nine atoms other than H is in a wider cell than the rest. Each energy is taken against its own cell's clean slab."], "run_times": ["a search for a fragment's poses with the learned potential PET-MAD (117 atoms): 899 s on 16 vCPUs (AMD EPYC).", "a search for a step's saddles with the learned potential PET-MAD (118 atoms): 6,130 s on 16 vCPUs (AMD EPYC).", "rev-vdW-DF2 search for a saddle and its ends in our DFT code, with the learned potential PET-MAD choosing the steps (118 atoms): 10,931 s on 16 vCPUs (AMD EPYC).", "rev-vdW-DF2 relaxation of a slab in our DFT code (100 atoms): 60 s on 16 vCPUs (AMD EPYC).", "rev-vdW-DF2 single point on a slab in our DFT code, with a search for lower electronic states, 3 runs (100 to 118 atoms): 44 to 1,258 s each on 16 vCPUs (AMD EPYC, Intel Xeon).", "r²SCAN+rVV10 single point on a slab in our DFT code, with a search for lower electronic states, 2 runs (100 to 118 atoms): 226 to 436 s each on 16 vCPUs (AMD EPYC, Intel Xeon).", "optB88-vdW single point on a slab in our DFT code, with a search for lower electronic states, 2 runs (100 to 118 atoms): 54 to 104 s each on 16 vCPUs (AMD EPYC).", "RPBE single point on a slab in our DFT code, with a search for lower electronic states, 2 runs (100 to 118 atoms): 59 to 66 s each on 16 vCPUs (AMD EPYC, Intel Xeon).", "searches for saddles and their ends with a learned potential, and not DFT (118 atoms): 30 s on one shared H100.", "rev-vdW-DF2 relaxation of a held top in our DFT code, with the learned potential PET-MAD choosing the steps (118 atoms): 563 s on 16 vCPUs (Intel Xeon).", "rev-vdW-DF2 force constants of an adsorbate by finite differences in our DFT code, 3 runs (118 atoms): 1,388 to 4,121 s each on 16 vCPUs (AMD EPYC, Intel Xeon)."]}